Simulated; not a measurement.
{"formula": "CsSm(CO3)2", "space_group": "C2/c", "property": "point defect", "of": {"defect": "Cs vacancy"}, "method": {"name": "HSE06 supercell at one k-point, with the atoms held where r²SCAN left them after a search in PBEsol, and corrected for its size", "program": "VASP 6.6.1, with our DFT code for the band gap and the permittivities, and pydefect 0.10.1 for the correction", "known_error": "This sort of defect wasn't checked systematically, but donors' levels deeper than 0.1 eV were 0.3 eV from measured ones on average, and anion vacancies' 0.5 eV; it binds localised holes less deeply than our study in r²SCAN, by up to 2 eV in the widest gaps."}, "notes": ["Charges from +1 to −1 were calculated, in a supercell of 80 atoms whose images lie 9.5 Å apart. There, at one mean-value k-point, away from Γ, VASP relaxed five defect structures with PBEsol, and then, with r²SCAN, the best at each charge that the defect held. A relaxation stops, often at its first step in the second functional, once it is predicted to gain under 4 meV more in the first or 8 meV in the second, and that gain is counted. One that runs out of steps may have up to 50 meV left. The size correction (after Kumagai and Oba) uses a static permittivity of 7.7 to 8.0 by axis.", "The remaining notes are on the crystal's structure and ground state.", "Sm is calculated as trivalent, with its 4f electrons held in the core, so their moment and levels are left out. Its PAW file is pslibrary's, regenerated with an added f projector that was set by agreement with VASP.", "Sm's empty 4f level may really lie below the conduction band, and narrow the gap.", "The gap in r²SCAN is usually too narrow, unless a real 4f level lies inside it."], "caution": "Some of these results are doubtful; see the notes after them.", "values": {"host_band_gap_eV": 6.05, "stable_charges": [0, -1], "further_charges_may_be_stable": true, "transition_levels": [{"charges": "0/-1", "above_valence_band_eV": null, "below_conduction_band_eV": null}]}, "structure": {"cell": {"a": 9.132, "b": 9.396, "c": 7.411, "beta": 111.13}, "sites": [["Cs", "4e", 0, 0.1, 0.25], ["Sm", "4e", 0, 0.5951, 0.25], ["C", "8f", 0.2207, 0.3739, 0.2401], ["O", "8f", 0.0855, 0.3811, 0.0971], ["O", "8f", 0.1779, 0.2202, 0.753], ["O", "8f", 0.2438, 0.4671, 0.3742]], "relaxed_in": "r²SCAN", "starting_structure": "a calculated one from the Alexandria database"}, "ground_state": {"method": "r²SCAN", "program": "our DFT code", "energy_above_hull_meV_per_atom": 13, "magnetic_order_without_4f_moments": "none"}, "notes_on_the_results": {"notes": ["VASP then ran HSE06 on two of the defect's structures and on the perfect cell, with the atoms held. Those are the states that were stable in r²SCAN or might become so, and the hybrid hasn't tested any other charge. The valence-band top is the perfect cell's highest level, moved by r²SCAN's step from its k-point to the true top, and the gap of 6.0 eV is HSE06's by our DFT code. The 4f electrons of Sm are held in the core, so any band edge, level or trapping that they would bring is left out.", "As the Fermi level rises through the gap, the defect's charge goes from 0 to −1. (0/−1) isn't settled: at a charge of 0, the study in r²SCAN, with self-interaction taken out, traps its hole, and the hybrid binds it less than that study does, and by under 0.6 eV if at all, on a structure from that study. It isn't known whether the defect can turn positive.", "Counting from the valence-band top, the study from r²SCAN's energies, in the same gap, has (0/−1) at 1.51 eV. That study's energy at a charge of 0 isn't plain r²SCAN's, whose self-interaction tends to spread a carrier. The trapped hole's energy is taken from its orbital, as calculated in the same structure without that carrier.", "At a charge of −1, its 10 nearest O (at first 2.99 to 3.42 Å away) move about 0.05 Å outwards, and its 4 nearest C (at first 3.29 Å away) move by under 0.05 Å on average.", "With self-interaction taken out, the study in r²SCAN traps a hole 1.51 eV from the valence-band top, at a charge of 0. Methods can differ by half an eV or more on such a carrier, even on one structure.", "These further numbers aren't settled. A state at a charge of 0 isn't counted, since a carrier is bound less than in r²SCAN with its self-interaction taken out. If it is counted, then by HSE06's own states, at 0 and −1, (0/−1) lies 0.54 eV above the valence-band top.", "No starting structure put a second hole into the first one's distortion, so a state with two may lie lower than any here, which would deepen its level or add one.", "HSE06 often makes so wide a gap too narrow, by a few tenths of an eV or, in the widest, by over 2 eV, so levels may lie further from one edge or both than is given, and one just inside the true gap may be missed.", "The remaining notes are on the crystal's structure and ground state.", "The crystal lies 13 meV per atom above another structure of this formula, one built by analogy with a form of CsPrC₂O₆, in space group P-1."]}, "run_times": {"this_property": ["Our DFT code, r²SCAN single point (20 atoms, 36 k-points): 16 s on 4 vCPUs (Intel Xeon).", "Our DFT code, HSE06 single point with band energies (20 atoms, 18 k-points, bands at 1 k-point): 37 s on 16 vCPUs (AMD EPYC).", "Our DFT code, r²SCAN single point with band energies (20 atoms, 63 k-points, bands at 4 k-points): 33 s on 4 vCPUs (Intel Xeon).", "Our DFT code, r²SCAN DFPT Γ-point phonons, permittivity and Born charges with their ground state (20 atoms, 36 k-points): 3.6 min on 16 vCPUs (AMD EPYC).", "pydefect, finite-size charge corrections, 15 runs: 2 to 7 s each on 4 vCPUs (AMD EPYC), summing to 56 s.", "Its runs, timed or not, include those on the perfect crystal, and the semilocal search for the defect's structures."]}}